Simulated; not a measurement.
{"formula": "CoPt5", "space_group": "Cmmm", "property": "vacancy", "of": {"defect": "Pt vacancy", "site": ["Pt", "2c", 0.5, 0, 0.5], "ends_as": "Co on Pt's site beside a vacancy of Co", "charge": 0}, "method": {"name": "r²SCAN supercell, relaxed in a fixed cell", "program": "dft", "known_error": "In 25 pure metals the vacancy's energy was 0.3 eV from the measured one on average and up to 1.1 eV off; no alloy or metallic compound was checked, and of magnetic compounds only two oxides, whose O vacancies were 0.3 and 0.9 eV too high."}, "notes": ["It is in a ferromagnetic supercell of 72 atoms that repeats every 11.4 Å.", "In the compound the chemical potential of Pt is at most its element's, and wherever it is lower, the vacancy costs less by as much.", "An element's sites are numbered in the order in which the structure lists them.", "The values leave out spin–orbit coupling.", "The remaining notes are on the crystal's structure and ground state.", "r²SCAN can give a metal moments that are too large, or that the real one lacks, and can choose the wrong order."], "values": {"formation_energy_with_its_atom_put_in_its_element_eV": 1.0, "the_same_with_no_atom_moved_eV": 1.54, "element_as": "fcc Pt (space group Fm-3m)", "change_of_net_moment_muB": -1.5}, "structure": {"cell": {"a": 3.873, "b": 11.729, "c": 3.903}, "sites": [["Co", "2a", 0, 0, 0], ["Pt", "2c", 0.5, 0, 0.5], ["Pt", "4i", 0, 0.3399, 0], ["Pt", "4j", 0, 0.1651, 0.5]], "relaxed_in": "r²SCAN", "starting_structure": "a calculated one from the Alexandria database"}, "ground_state": {"method": "r²SCAN", "program": "dft", "energy_above_hull_meV_per_atom": 0, "magnetic_order": "ferromagnetic"}, "notes_on_the_results": {"notes": ["Of the sites that DFT relaxed, the cheapest is Pt1.", "Relaxing moves the nearest atoms: 8 Pt by 0.06 Å inwards; 4 Co by 0.04 to 2.74 Å inwards. One Co atom moves into the empty site and leaves its own, so the defect is an antisite beside a vacancy of Co. The distances that shorten by 0.4 Å or more, to under 3.6 Å, are 4 Co–Pt from 4.75 to 2.68 Å, 2 Co–Co from 3.89 to 2.71 Å and 1 Co–Co from 5.50 to 2.72 Å.", "A learned potential (PET-OMat) gave DFT its first guesses, and found no other low minimum by pushing the atoms around this vacancy. The potential also relaxed nearby atoms of other elements into the empty site. Only its lowest result was a further starting structure for DFT, with one Co moved in from 2.7 Å away. That led to the lowest form. A form with the site still empty could persist behind a barrier, which wasn't calculated. Such a starting structure might lower another site too. Such a search can miss a still lower form. Also relaxed: Pt2, 0.24 eV higher (its largest move is Pt's 0.07 Å); Pt1 from its first guess, 0.26 eV higher (its largest move is Pt's 0.07 Å); Pt3, 0.39 eV higher (its largest move is Pt's 0.06 Å). Part of that comparison is only on the relaxation's coarser k-points."]}, "run_times": {"this_property": ["The learned potential PET-OMat, relaxations of a supercell with a vacancy (71 atoms, 3 defect positions): 50 s on 16 vCPUs (AMD EPYC).", "r²SCAN relaxation in a fixed cell, 3 runs (71 atoms, 16 k-points, spin-polarised, 4 steps): 2.0 to 4.5 min each on 16 vCPUs, summing to 9.1 min.", "r²SCAN single point, 5 runs (spin-polarised): from 26 s (6 atoms, 1,500 k-points) to 5.0 min (71 atoms, 16 k-points) on 16 vCPUs, summing to 14 min.", "r²SCAN single point (6 atoms, 192 k-points, spin-polarised): 17 s on 4 vCPUs (Intel Xeon).", "r²SCAN relaxation in a fixed cell, 2 runs (16 k-points, spin-polarised, 4 steps): 10 min (72 atoms) and 15 min (71 atoms) on 16 vCPUs (Intel Xeon).", "r²SCAN single point (71 atoms, 16 k-points, spin-polarised): 12 min on 16 vCPUs (Intel Xeon).", "r²SCAN single point (71 atoms, 5×5×5 k-mesh, spin-polarised): 31 min on 32 vCPUs (Intel Xeon).", "r²SCAN single point (71 atoms, 16 k-points, spin-polarised): 27 min on 4 vCPUs (Intel Xeon).", "Together these used 34 vCPU-hours.", "Its runs, timed or not, include those on the perfect crystal, but not any shared ones behind its element's energy.", "Besides those, the learned potential PET-OMat, relaxations with an atom of another element moved into the empty site: 19 min on 16 vCPUs (AMD EPYC), for 64 vacancies at once."]}}